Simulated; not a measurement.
{"material": "Bi(0001) on Sn-ended Zr₂SnC(0001) (211 MAX structure)", "family": "metal films on conducting carbides and nitrides", "design": {"metal": "Bi(0001)", "substrate": "Zr2SnC(0001):Sn"}, "interface": "Bi(0001) on Sn-ended Zr₂SnC(0001) (211 MAX structure)", "metal_structure": "α-arsenic", "model": "A clean film on a clean face, at 0 K. It is strained to a common cell with at least six of its atoms to a layer, and never to a smaller one or a multiple of that, even where the two lattices match, so it usually meets the face at many different sites. The work of adhesion is the work to part them, or twice the metal's surface energy if that is less. The contact angle follows from it by the Young–Dupré equation.", "method": "r²SCAN+rVV10 with PAW at 450 eV, in the DFT code. The learned potential PET-MAD searched for the face's reconstruction and the film's placing, and DFT relaxed the lowest that it found, with the ceramic's lower half held and the film's outer layers rigid. There is no dipole correction. Each material's crystal and surface energy, and an insulator's band edges, were calculated once beforehand, and aren't among this design's timed runs.", "check_against_measurements": {"summary": "The work of adhesion was compared with published wetting, mostly read at second hand (Samsonov 1980, Xiao 1996, Nicholas 1998, Frage 2002, and others). Nearly all is of liquid drops, whose works were divided by 0.78, the median ratio of the liquids' measured tensions to the calculated surface energies. Only six pairs on these crystals were scored, too few for a verdict. Changes between Ag, Cu, Co and Ni on TiN were 0.89 J/m² off, against 1.68 for predicting none. The one change of substrate was 2.7 J/m² off, against a single doubtful angle for Co on ZrN, so the least change is supported only for a change of metal. On TiN and TiC, Ag, Cu, Co and Sn came out 0.5 to 1.2 J/m² too high. Pairs that reacted in the laboratory or were disputed were left out, though some are allowed here, such as Co on TiC. The angle was not scored, and the height is unchecked. Those six are all on the rock salt structure. Two that were found later, Cu on Mo₂C and Ag on Ti₂SnC, were missed by 0.1 and 0.2 J/m². The second was calculated to wet fully, so its value is just twice silver's surface energy. The other structures are unchecked, as are films of Sb, Bi and compounds.", "properties": {"work of adhesion": {"bar": "missed, with an error in a change of 1.30 J/m² where at most 0.45 was allowed, on 4 independent changes where 8 were needed", "least_change_taken_as_resolved": "1.5 J/m²"}}}, "warnings": ["This face's ending names its highest atoms, or an ionic crystal's highest cation, which needn't make up its whole outer plane.", "There is no spin–orbit coupling, which weakens the bonds of metallic bismuth, and lowers the conduction edge of a compound of lead or bismuth."], "work_of_adhesion_J_per_m2": 0.62, "work_to_part_J_per_m2": 0.75, "work_to_part_before_sides_relax_J_per_m2": 0.81, "work_to_part_by_PET_MAD_J_per_m2": 0.46, "given_back_as_sides_relax_J_per_m2": {"film": 0.03, "ceramic": 0.03}, "contact_angle_degrees": 0, "metal_surface_energy_J_per_m2": 0.31, "ceramic_surface_energy_mean_of_both_faces_J_per_m2": 2.14, "first_layer_above_highest_ceramic_atom_angstrom": 2.8, "first_layer_to_nearest_ceramic_atom": {"Bi–Sn": {"least_angstrom": 3.1, "mean_angstrom": 3.2, "film_atoms": 7, "film_atoms_near_the_least": 7, "near_means_within_angstrom": 0.35}, "Bi–Zr": {"least_angstrom": 5.2, "mean_angstrom": 5.46, "film_atoms": 7, "film_atoms_near_the_least": 5, "near_means_within_angstrom": 0.35}, "Bi–C": {"least_angstrom": 6.59, "mean_angstrom": 6.72, "film_atoms": 7, "film_atoms_near_the_least": 7, "near_means_within_angstrom": 0.35}}, "in_the_top_angstrom_of_a_cell_of_the_bare_face": "1 Sn", "area_angstrom2": 117.7, "film_principal_strains": [-0.0252, -0.0252], "angle_as_laid_between_film_shortest_in_plane_bond_and_face_shortest_repeat_degrees": 10.9, "k_mesh": [3, 3, 1], "crystals": ["Zr₂SnC is indexed in P63/mmc, with a = 3.366 Å, c = 14.620 Å, as DFT relaxed it. It started from the Materials Project's entry mp-4613, which PET-MAD relaxed first.", "Bi is indexed in R-3m, with a = 4.521 Å, c = 12.034 Å, as DFT relaxed it. It started from the Crystallography Open Database's entry 9009658, which PET-MAD relaxed first."], "structure_relaxed_by_PET_MAD": {"cell_angstrom": [[0.0, 11.658, 0.0], [-10.097, 5.829, 0.0], [0.0, 0.0, 36.123]], "elements": ["Sn", "Sn", "Sn", "Sn", "Sn", "Sn", "Sn", "Sn", "Sn", "Sn", "Sn", "Sn", "Zr", "Zr", "Zr", "Zr", "Zr", "Zr", "Zr", "Zr", "Zr", "Zr", "Zr", "Zr", "C", "C", "C", "C", "C", "C", "C", "C", "C", "C", "C", "C", "Zr", "Zr", "Zr", "Zr", "Zr", "Zr", "Zr", "Zr", "Zr", "Zr", "Zr", "Zr", "Sn", "Sn", "Sn", "Sn", "Sn", "Sn", "Sn", "Sn", "Sn", "Sn", "Sn", "Sn", "Zr", "Zr", "Zr", "Zr", "Zr", "Zr", "Zr", "Zr", "Zr", "Zr", "Zr", "Zr", "C", "C", "C", "C", "C", "C", "C", "C", "C", "C", "C", "C", "Zr", "Zr", "Zr", "Zr", "Zr", "Zr", "Zr", "Zr", "Zr", "Zr", "Zr", "Zr", "Bi", "Bi", "Bi", "Bi", "Bi", "Bi", "Bi", "Bi", "Bi", "Bi", "Bi", "Bi", "Bi", "Bi", "Bi", "Bi", "Bi", "Bi", "Bi", "Bi", "Bi", "Bi", "Bi", "Bi", "Bi", "Bi", "Bi", "Bi", "Bi", "Bi", "Bi", "Bi", "Bi", "Bi", "Bi", "Bi", "Bi", "Bi", "Bi", "Bi", "Bi", "Bi"], "positions_angstrom": [[-1.586, 6.657, 17.822], [0.125, 3.926, 17.825], [-6.723, 9.88, 17.839], [-1.699, 12.662, 17.846], [-8.532, 6.748, 17.86], [-4.927, 6.739, 17.84], [-0.204, 9.688, 17.824], [-6.808, 15.614, 17.84], [-3.352, 3.876, 17.839], [-8.404, 12.837, 17.822], [-5.08, 12.659, 17.836], [-3.39, 9.622, 17.818], [-10.105, 13.603, 15.306], [-8.417, 10.709, 15.317], [-5.045, 10.696, 15.317], [-10.109, 7.777, 15.321], [-6.736, 7.777, 15.351], [-3.354, 7.767, 15.316], [-8.434, 4.85, 15.324], [-5.052, 4.851, 15.324], [-1.684, 4.85, 15.308], [-6.733, 13.608, 15.305], [-3.372, 1.944, 15.318], [-1.696, 10.695, 15.306], [-8.424, 14.576, 14.066], [-6.734, 11.664, 14.069], [-3.371, 11.661, 14.064], [-8.413, 8.752, 14.091], [-5.052, 8.74, 14.09], [-1.687, 8.744, 14.063], [-6.741, 5.833, 14.095], [-3.368, 5.826, 14.074], [-0.003, 5.832, 14.065], [-5.054, 14.576, 14.068], [-1.687, 2.917, 14.068], [-0.008, 11.662, 14.073], [-1.689, 6.802, 12.815], [0.001, 3.889, 12.822], [-6.733, 9.716, 12.832], [-1.686, 0.978, 12.819], [-8.416, 6.809, 12.836], [-5.058, 6.802, 12.835], [-0.006, 9.722, 12.816], [-6.739, 3.896, 12.825], [-3.372, 3.889, 12.82], [-8.418, 12.635, 12.814], [-5.052, 12.634, 12.818], [-3.374, 9.715, 12.821], [0.0, 7.772, 10.399], [-8.414, 10.687, 10.399], [-5.048, 10.687, 10.399], [0.0, 1.943, 10.399], [-6.731, 7.772, 10.399], [-3.366, 7.772, 10.399], [-8.414, 4.858, 10.399], [-5.048, 4.858, 10.399], [-1.683, 4.858, 10.399], [-6.731, 13.602, 10.399], [-3.366, 1.943, 10.399], [-1.683, 10.687, 10.399], [-1.684, 6.805, 7.977], [-0.002, 3.89, 7.977], [-6.732, 9.72, 7.977], [-1.684, 0.976, 7.977], [-8.415, 6.805, 7.977], [-5.05, 6.805, 7.977], [-0.002, 9.72, 7.977], [-6.732, 3.89, 7.977], [-3.367, 3.89, 7.977], [-8.415, 12.634, 7.977], [-5.05, 12.634, 7.977], [-3.367, 9.72, 7.977], [-8.415, 14.578, 6.723], [-6.732, 11.663, 6.723], [-3.367, 11.663, 6.723], [-8.415, 8.748, 6.723], [-5.05, 8.748, 6.723], [-1.684, 8.748, 6.723], [-6.732, 5.834, 6.723], [-3.367, 5.834, 6.723], [-0.002, 5.834, 6.723], [-5.05, 2.919, 6.723], [-1.684, 2.919, 6.723], [-0.002, 0.004, 6.723], [-0.002, 7.777, 5.5], [-8.415, 10.691, 5.5], [-5.05, 10.691, 5.5], [-0.002, 1.947, 5.5], [-6.733, 7.777, 5.5], [-3.367, 7.777, 5.5], [-8.415, 4.862, 5.5], [-5.05, 4.862, 5.5], [-1.684, 4.862, 5.5], [-6.733, 13.606, 5.5], [-3.367, 1.947, 5.5], [-1.684, 10.691, 5.5], [-3.695, 11.258, 20.597], [-5.128, 15.362, 20.653], [-9.415, 16.204, 20.751], [-6.636, 19.506, 20.319], [-10.956, 20.337, 20.677], [-8.027, 23.652, 20.804], [-2.289, 18.738, 20.808], [-11.411, 17.784, 22.424], [-2.716, 16.199, 22.427], [-6.929, 17.147, 22.344], [-4.405, 20.465, 22.258], [-8.503, 21.023, 22.327], [-5.598, 12.91, 22.435], [-9.935, 25.373, 22.427], [-1.78, 9.536, 24.999], [-3.222, 13.699, 24.999], [-7.55, 14.532, 24.999], [-4.665, 17.863, 24.999], [-8.992, 18.696, 24.999], [-6.107, 22.027, 24.999], [-10.434, 22.86, 24.999], [-3.703, 11.201, 26.612], [-5.146, 15.365, 26.612], [-9.473, 16.198, 26.612], [-6.588, 19.528, 26.612], [-10.915, 20.361, 26.612], [-8.03, 23.692, 26.612], [-2.261, 18.696, 26.612], [-11.396, 17.863, 29.01], [-2.742, 16.198, 29.01], [-7.069, 17.03, 29.01], [-4.184, 20.361, 29.01], [-8.511, 21.194, 29.01], [-5.626, 12.866, 29.01], [-9.954, 25.358, 29.01], [-1.78, 9.536, 30.623], [-3.222, 13.699, 30.623], [-7.55, 14.532, 30.623], [-4.665, 17.863, 30.623], [-8.992, 18.696, 30.623], [-6.107, 22.027, 30.623], [-10.434, 22.86, 30.623]]}, "structure_relaxed_by_DFT": {"cell_angstrom": [[0.0, 11.658, 0.0], [-10.097, 5.829, 0.0], [0.0, 0.0, 36.123]], "elements": ["Sn", "Sn", "Sn", "Sn", "Sn", "Sn", "Sn", "Sn", "Sn", "Sn", "Sn", "Sn", "Zr", "Zr", "Zr", "Zr", "Zr", "Zr", "Zr", "Zr", "Zr", "Zr", "Zr", "Zr", "C", "C", "C", "C", "C", "C", "C", "C", "C", "C", "C", "C", "Zr", "Zr", "Zr", "Zr", "Zr", "Zr", "Zr", "Zr", "Zr", "Zr", "Zr", "Zr", "Sn", "Sn", "Sn", "Sn", "Sn", "Sn", "Sn", "Sn", "Sn", "Sn", "Sn", "Sn", "Zr", "Zr", "Zr", "Zr", "Zr", "Zr", "Zr", "Zr", "Zr", "Zr", "Zr", "Zr", "C", "C", "C", "C", "C", "C", "C", "C", "C", "C", "C", "C", "Zr", "Zr", "Zr", "Zr", "Zr", "Zr", "Zr", "Zr", "Zr", "Zr", "Zr", "Zr", "Bi", "Bi", "Bi", "Bi", "Bi", "Bi", "Bi", "Bi", "Bi", "Bi", "Bi", "Bi", "Bi", "Bi", "Bi", "Bi", "Bi", "Bi", "Bi", "Bi", "Bi", "Bi", "Bi", "Bi", "Bi", "Bi", "Bi", "Bi", "Bi", "Bi", "Bi", "Bi", "Bi", "Bi", "Bi", "Bi", "Bi", "Bi", "Bi", "Bi", "Bi", "Bi"], "positions_angstrom": [[-1.645, 6.708, 17.736], [0.08, 3.92, 17.772], [-6.697, 9.756, 17.826], [-1.686, 12.634, 17.825], [-8.444, 6.808, 17.85], [-5.015, 6.75, 17.836], [-0.114, 9.714, 17.744], [-6.806, 15.569, 17.809], [-3.349, 3.858, 17.803], [-8.387, 12.712, 17.733], [-5.054, 12.644, 17.811], [-3.375, 9.637, 17.787], [-10.103, 13.604, 15.291], [-8.401, 10.7, 15.3], [-5.042, 10.69, 15.309], [-10.098, 7.778, 15.313], [-6.729, 7.772, 15.327], [-3.366, 7.757, 15.3], [-8.431, 4.864, 15.31], [-5.052, 4.849, 15.314], [-1.678, 4.842, 15.293], [-6.726, 13.613, 15.296], [-3.366, 1.941, 15.31], [-1.701, 10.691, 15.295], [-8.419, 14.578, 14.051], [-6.726, 11.663, 14.052], [-3.369, 11.659, 14.049], [-8.41, 8.748, 14.064], [-5.048, 8.739, 14.063], [-1.688, 8.741, 14.048], [-6.737, 5.83, 14.068], [-3.368, 5.82, 14.053], [0.003, 5.829, 14.048], [-5.049, 14.575, 14.052], [-1.68, 2.912, 14.051], [-0.006, 11.663, 14.056], [-1.684, 6.795, 12.801], [0.007, 3.885, 12.804], [-6.727, 9.713, 12.811], [-1.684, 0.974, 12.805], [-8.414, 6.805, 12.813], [-5.054, 6.796, 12.812], [-0.006, 9.719, 12.803], [-6.736, 3.892, 12.807], [-3.367, 3.883, 12.805], [-8.412, 12.635, 12.801], [-5.048, 12.631, 12.804], [-3.37, 9.71, 12.803], [0.0, 7.772, 10.399], [-8.414, 10.687, 10.399], [-5.048, 10.687, 10.399], [0.0, 1.943, 10.399], [-6.731, 7.772, 10.399], [-3.366, 7.772, 10.399], [-8.414, 4.858, 10.399], [-5.048, 4.858, 10.399], [-1.683, 4.858, 10.399], [-6.731, 13.602, 10.399], [-3.366, 1.943, 10.399], [-1.683, 10.687, 10.399], [-1.684, 6.805, 7.977], [-0.002, 3.89, 7.977], [-6.732, 9.72, 7.977], [-1.684, 0.976, 7.977], [-8.415, 6.805, 7.977], [-5.05, 6.805, 7.977], [-0.002, 9.72, 7.977], [-6.732, 3.89, 7.977], [-3.367, 3.89, 7.977], [-8.415, 12.634, 7.977], [-5.05, 12.634, 7.977], [-3.367, 9.72, 7.977], [-8.415, 14.578, 6.723], [-6.732, 11.663, 6.723], [-3.367, 11.663, 6.723], [-8.415, 8.748, 6.723], [-5.05, 8.748, 6.723], [-1.684, 8.748, 6.723], [-6.732, 5.834, 6.723], [-3.367, 5.834, 6.723], [-0.002, 5.834, 6.723], [-5.05, 2.919, 6.723], [-1.684, 2.919, 6.723], [-0.002, 0.004, 6.723], [-0.002, 7.777, 5.5], [-8.415, 10.691, 5.5], [-5.05, 10.691, 5.5], [-0.002, 1.947, 5.5], [-6.733, 7.777, 5.5], [-3.367, 7.777, 5.5], [-8.415, 4.862, 5.5], [-5.05, 4.862, 5.5], [-1.684, 4.862, 5.5], [-6.733, 13.606, 5.5], [-3.367, 1.947, 5.5], [-1.684, 10.691, 5.5], [-3.717, 11.24, 20.617], [-5.125, 15.414, 20.637], [-9.37, 16.25, 20.675], [-6.622, 19.516, 20.52], [-10.936, 20.287, 20.648], [-8.002, 23.616, 20.731], [-2.322, 18.74, 20.741], [-11.407, 17.769, 22.378], [-2.687, 16.182, 22.36], [-6.95, 17.099, 22.433], [-4.33, 20.457, 22.36], [-8.539, 21.066, 22.378], [-5.607, 12.942, 22.367], [-9.931, 25.378, 22.275], [-1.779, 9.537, 24.895], [-3.221, 13.701, 24.895], [-7.548, 14.534, 24.895], [-4.664, 17.864, 24.895], [-8.991, 18.697, 24.895], [-6.106, 22.028, 24.895], [-10.433, 22.861, 24.895], [-3.702, 11.202, 26.508], [-5.144, 15.366, 26.508], [-9.472, 16.199, 26.508], [-6.587, 19.53, 26.508], [-10.914, 20.363, 26.508], [-8.029, 23.694, 26.508], [-2.26, 18.697, 26.508], [-11.395, 17.864, 28.906], [-2.74, 16.199, 28.906], [-7.068, 17.032, 28.906], [-4.183, 20.363, 28.906], [-8.51, 21.196, 28.906], [-5.625, 12.868, 28.906], [-9.952, 25.359, 28.906], [-1.779, 9.537, 30.519], [-3.221, 13.701, 30.519], [-7.548, 14.534, 30.519], [-4.664, 17.864, 30.519], [-8.991, 18.697, 30.519], [-6.106, 22.028, 30.519], [-10.433, 22.861, 30.519]]}, "work_of_adhesion_is_capped": "The calculated work to part is larger than the metal's own work of cohesion, so the work of adhesion is the latter. The work to part is the interface's, and a margin of under about 0.1 J/m² doesn't settle which would break first.", "run_times": ["search of a film's placings with PET-MAD (138 atoms): 72 s on 16 vCPUs (AMD EPYC).", "r²SCAN+rVV10 relaxation of a slab, 5 runs (42 to 138 atoms): 63 to 548 s each on 16 vCPUs (AMD EPYC, Intel Xeon)."]}